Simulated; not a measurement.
{"material": "amorphous SiO₂/largely crystalline HfO₂ with an oxide layer of 75% P and 25% Al", "family": "dipole layers between amorphous silica and largely crystalline hafnia", "design": {"dopant": "P", "codopant": "Al", "share": 25}, "added_cations_1e14_per_cm2": {"Al": 1.81, "P": 5.44}, "method": "Learned potentials made this structure. NEP89 quenched the two films, and PET-MAD relaxed them, and then, with every mass set to 25 u, melted the middle of the stack at 5000 K, held it at 3200 K for 4.5 ps, cooled it to 1400 K in 9 ps and then to 100 K, and relaxed it. r²SCAN at 500 eV (PAW, Γ point, dipole correction) then relaxed it for up to 12 steps, towards 0.12 eV/Å. Atoms tagged 0 stayed where the potentials put them, and those tagged 2 moved as one body. The undoped stacks' and crystalline oxides' values were calculated beforehand in the DFT code, with the same PAW files. A threshold shift is the vacuum step of a blank, which is the same stack with a layer of HfO₂, less this stack's. In trials with P alone, no chain of bonds joined the silica to the hafnia in 3 of 16 cells. The shift of such a cell is that of two separate faces with the oxide between them, and not of a bonded gate stack.", "check_against_measurements": "This method missed its check: for six elements, differences between mean shifts were 0.32 V off, where 0.25 was allowed and predicting no change gives 0.44. That supports a large change's direction, and not its size. The other quantities are unchecked. Measured with Al alone, in other stacks: +40 mV for each 10¹⁴/cm² (Suarez-Segovia et al., IEEE Electron Device Letters), and +0.12 V for 0.56 nm of its oxide (Zheng et al., IEEE Transactions on Electron Devices, 2022). No measured shift was compared for P.", "limits": "There is no silicon channel, gate metal or fixed charge, and the layer was put at the interface by hand. The potentials have no explicit long-range electrostatics. PET-MAD's energies favour large dipoles more than r²SCAN's do, so it probably exaggerates differences between layers. The slab's free faces can set its gap. The melt's height is fixed by an assumed volume for each oxide, which the added thickness mostly repeats.", "note": "This is one small glass. Its step scatters from glass to glass by 0.6 to 1.2 V, depending on the layer, so only the mean of many is a prediction. A state's shares are as the DFT code divides it among the atoms, and another division would give other shares.", "zero_of_the_shifts": "The blank only adds HfO₂ to HfO₂, which should shift nothing, yet its vacuum step lies 0.26 ± 0.05 V from that of the stack with no layer, for an unknown cause. So the zero of these shifts is unsure by about that much, and those from the blank were mostly more negative than the measured ones.", "threshold_shift_of_all_cells_V": {"mean": -0.291, "standard_error": 0.093, "cells": 126, "mean_from_the_stack_with_no_layer": -0.027}, "r2SCAN": {"vacuum_step_hafnia_less_silica_eV": -3.561, "slab_gap_eV": 3.01, "highest_filled_state_shares": {"O": 0.95, "Si": 0.03, "Hf": 0.0, "P": 0.0, "Al": 0.01}, "lowest_empty_state_shares": {"O": 0.39, "Si": 0.0, "Hf": 0.61, "P": 0.0, "Al": 0.0}, "threshold_shift_V": 2.196, "largest_force_left_eV_per_angstrom": 0.085, "dopants": {"Al": {"effective_coordination_number": 3.91, "oxygen_bond_angstrom": 1.749, "share_of_its_oxygens_on_Si": 0.75, "share_of_its_oxygens_on_Hf": 0.0}, "P": {"effective_coordination_number": 3.93, "oxygen_bond_angstrom": 1.536, "share_of_its_oxygens_on_Si": 0.13, "share_of_its_oxygens_on_Hf": 0.78}}, "Si_O_Si_bridges": 43, "oxygens_on_one_Si": 10, "O_O_bonds": 0}, "structure_from_the_learned_potentials": {"cell_angstrom": [10.5, 10.5, 30.0], "elements": "O O O O O Si Si O Si Si Si Si O O O O O O Si O O O Si O Si Si O Si Si O O O O O O Si O O O O Si O O O O Si Si Si O O O Si Si Si O O O O O O O Si O O O Si O O Si Si O O Hf O O O Hf Hf O O O O Hf O O Hf O O Hf O Hf O O O Hf O O O O O Hf Hf O O O O O O O Hf O O O O O O O Hf Hf Hf Hf O O O O O Hf O O Hf Hf O O Hf Hf O O Hf Hf O Hf Hf O O O P P O Al O O O O O O O O O O P P O P O Al O O O P O", "tags": "00011101110100101100001110110011101000110001010010101100001001111000111112211211212111211122221112222112222221121112112221112222221211211211122111111111111111111111111111", "positions_angstrom": [[0.65, 7.372, 8.727], [7.923, 1.244, 8.956], [8.606, 9.774, 5.943], [2.486, 0.797, 14.086], [2.96, 9.607, 10.478], [8.034, 6.446, 10.049], [7.054, 9.508, 6.386], [8.594, 4.698, 12.757], [8.084, 2.826, 9.347], [6.106, 4.388, 11.13], [3.577, 5.791, 7.318], [3.872, 8.54, 11.245], [9.646, 9.429, 8.25], [1.666, 3.479, 5.391], [8.809, 7.872, 10.229], [0.365, 2.667, 7.489], [0.433, 4.215, 12.094], [1.828, 6.009, 13.72], [6.63, 6.561, 7.121], [2.725, 1.775, 7.012], [2.504, 6.864, 6.719], [7.392, 6.573, 8.566], [2.301, 10.108, 15.037], [1.501, 1.112, 11.535], [6.543, 2.23, 13.411], [6.426, 0.661, 8.693], [5.588, 0.528, 10.009], [9.471, 4.312, 11.458], [10.016, 9.482, 6.682], [9.395, 3.806, 5.618], [9.185, 2.963, 10.545], [9.27, 5.423, 10.28], [5.184, 9.298, 11.814], [0.58, 0.2, 6.499], [6.685, 0.933, 12.436], [1.262, 1.297, 7.502], [8.175, 3.65, 7.931], [7.003, 2.709, 5.692], [6.717, 3.404, 10.005], [4.594, 4.659, 10.657], [0.353, 3.848, 6.342], [1.536, 0.612, 8.931], [5.041, 6.431, 7.41], [4.203, 1.352, 12.024], [3.737, 4.37, 6.572], [2.546, 7.42, 13.919], [5.783, 1.675, 6.001], [3.136, 2.977, 6.007], [7.931, 2.488, 14.184], [4.432, 2.27, 5.274], [1.716, 8.657, 14.621], [7.929, 3.869, 6.345], [3.511, 5.761, 10.223], [1.584, 10.485, 10.422], [6.676, 9.743, 7.958], [6.801, 7.912, 6.216], [5.627, 1.62, 7.636], [6.175, 0.134, 5.559], [2.666, 3.512, 13.046], [0.434, 5.36, 6.959], [0.163, 8.031, 6.266], [10.126, 8.464, 9.465], [0.403, 9.361, 10.555], [6.103, 3.583, 12.553], [3.127, 8.0, 12.579], [0.928, 6.899, 7.172], [2.892, 5.455, 8.749], [7.207, 5.324, 6.234], [5.39, 0.411, 11.597], [1.849, 4.789, 12.563], [2.326, 5.638, 11.277], [3.831, 7.319, 15.032], [10.165, 2.525, 19.251], [1.395, 0.097, 22.713], [10.139, 8.202, 24.723], [6.59, 6.386, 21.08], [6.49, 7.341, 18.498], [3.142, 1.513, 23.197], [10.442, 4.105, 20.409], [8.17, 1.004, 18.638], [6.644, 0.144, 24.668], [9.486, 4.648, 15.593], [10.14, 6.762, 23.2], [8.018, 8.973, 18.134], [0.191, 3.462, 17.489], [8.356, 5.1, 20.614], [4.891, 7.876, 22.91], [3.337, 1.49, 20.924], [0.999, 10.252, 20.651], [4.496, 3.288, 19.447], [4.892, 9.35, 24.298], [8.403, 5.348, 22.714], [3.142, 0.144, 24.669], [8.388, 7.874, 22.912], [3.331, 7.669, 19.378], [8.208, 6.6, 19.238], [10.192, 5.954, 17.657], [6.638, 8.202, 24.726], [4.891, 2.628, 22.906], [6.643, 5.393, 24.669], [4.892, 4.099, 24.297], [1.408, 5.487, 20.584], [5.342, 8.699, 19.593], [10.144, 5.393, 24.673], [3.142, 5.394, 24.671], [3.142, 8.204, 24.724], [8.403, 0.096, 22.714], [1.394, 5.346, 22.714], [10.144, 0.142, 24.671], [9.947, 7.607, 19.101], [10.458, 1.424, 20.95], [8.392, 2.625, 22.911], [3.28, 6.548, 21.112], [6.576, 3.928, 20.722], [3.855, 9.754, 15.774], [1.391, 7.875, 22.913], [5.581, 8.068, 16.697], [2.785, 4.033, 17.295], [3.14, 6.764, 23.198], [6.639, 6.764, 23.2], [1.392, 9.349, 24.299], [4.854, 6.302, 19.033], [8.39, 3.442, 19.234], [6.899, 0.162, 16.603], [4.896, 0.101, 22.713], [10.144, 2.952, 24.721], [8.392, 9.348, 24.299], [6.64, 2.954, 24.722], [1.394, 2.625, 22.909], [1.394, 4.098, 24.298], [5.097, 1.365, 16.416], [3.144, 2.953, 24.723], [6.403, 1.229, 20.953], [4.969, 5.158, 20.694], [6.641, 1.515, 23.198], [10.04, 6.459, 21.004], [1.372, 7.349, 19.608], [8.395, 4.098, 24.298], [4.886, 10.461, 20.4], [6.204, 3.065, 17.182], [6.598, 2.403, 19.343], [10.143, 1.512, 23.197], [4.893, 5.349, 22.712], [2.968, 3.959, 21.155], [1.451, 4.965, 16.134], [4.152, 8.224, 16.234], [0.011, 4.816, 16.698], [5.448, 1.894, 14.613], [2.67, 1.802, 12.632], [2.483, 5.23, 18.86], [0.556, 0.526, 18.579], [10.008, 9.14, 20.349], [6.703, 4.664, 15.201], [9.395, 0.077, 16.727], [6.734, 5.52, 17.503], [1.33, 0.13, 16.271], [6.843, 5.873, 11.029], [0.323, 8.728, 17.566], [2.062, 2.663, 19.132], [6.049, 4.544, 16.555], [8.016, 10.411, 17.56], [5.233, 0.895, 18.656], [0.315, 10.195, 17.307], [2.931, 9.545, 20.191], [8.268, 4.17, 14.365], [4.522, 4.786, 16.54], [3.164, 7.99, 17.365], [4.148, 7.262, 10.298], [3.177, 2.824, 20.148], [3.402, 2.219, 16.76]]}, "structure_after_r2SCAN": {"cell_angstrom": [10.5, 10.5, 30.0], "elements": "O O O O O Si Si O Si Si Si Si O O O O O O Si O O O Si O Si Si O Si Si O O O O O O Si O O O O Si O O O O Si Si Si O O O Si Si Si O O O O O O O Si O O O Si O O Si Si O O Hf O O O Hf Hf O O O O Hf O O Hf O O Hf O Hf O O O Hf O O O O O Hf Hf O O O O O O O Hf O O O O O O O Hf Hf Hf Hf O O O O O Hf O O Hf Hf O O Hf Hf O O Hf Hf O Hf Hf O O O P P O Al O O O O O O O O O O P P O P O Al O O O P O", "tags": "00011101110100101100001110110011101000110001010010101100001001111000111112211211212111211122221112222112222221121112112221112222221211211211122111111111111111111111111111", "positions_angstrom": [[0.65, 7.372, 8.727], [7.923, 1.244, 8.956], [8.606, 9.774, 5.943], [2.383, 0.796, 14.094], [2.952, 9.611, 10.427], [8.019, 6.449, 10.044], [7.054, 9.508, 6.386], [8.474, 4.563, 12.663], [8.115, 2.816, 9.323], [6.111, 4.39, 11.123], [3.577, 5.791, 7.318], [3.819, 8.526, 11.208], [9.646, 9.429, 8.25], [1.666, 3.479, 5.391], [8.813, 7.86, 10.239], [0.365, 2.667, 7.489], [0.371, 4.232, 12.127], [1.762, 5.972, 13.718], [6.63, 6.561, 7.121], [2.725, 1.775, 7.012], [2.504, 6.864, 6.719], [7.392, 6.573, 8.566], [2.037, 10.082, 14.963], [1.456, 1.079, 11.535], [6.37, 2.197, 13.395], [6.426, 0.661, 8.693], [5.58, 0.515, 10.009], [9.446, 4.266, 11.412], [10.016, 9.482, 6.682], [9.395, 3.806, 5.618], [9.265, 2.93, 10.477], [9.239, 5.406, 10.271], [5.124, 9.265, 11.821], [0.58, 0.2, 6.499], [6.605, 0.9, 12.453], [1.262, 1.297, 7.502], [8.175, 3.65, 7.931], [7.003, 2.709, 5.692], [6.784, 3.386, 10.065], [4.609, 4.628, 10.608], [0.353, 3.848, 6.342], [1.536, 0.612, 8.931], [5.041, 6.431, 7.41], [4.146, 1.307, 12.022], [3.737, 4.37, 6.572], [2.411, 7.416, 13.827], [5.783, 1.675, 6.001], [3.136, 2.977, 6.007], [7.695, 2.467, 14.267], [4.432, 2.27, 5.274], [1.522, 8.62, 14.524], [7.929, 3.869, 6.345], [3.51, 5.725, 10.215], [1.56, 10.47, 10.401], [6.676, 9.743, 7.958], [6.801, 7.912, 6.216], [5.627, 1.62, 7.636], [6.175, 0.134, 5.559], [2.606, 3.47, 13.07], [0.434, 5.36, 6.959], [0.163, 8.031, 6.266], [10.12, 8.455, 9.453], [0.398, 9.338, 10.555], [6.009, 3.587, 12.562], [2.988, 8.019, 12.508], [0.928, 6.899, 7.172], [2.892, 5.455, 8.749], [7.207, 5.324, 6.234], [5.336, 0.371, 11.577], [1.81, 4.75, 12.56], [2.341, 5.572, 11.29], [3.695, 7.361, 14.941], [9.683, 2.424, 19.074], [0.919, 0.017, 22.542], [9.663, 8.123, 24.552], [6.102, 6.355, 20.839], [6.086, 7.243, 18.551], [2.666, 1.434, 23.025], [9.966, 4.026, 20.238], [7.793, 0.948, 18.519], [6.168, 0.064, 24.497], [9.128, 4.8, 15.456], [9.664, 6.682, 23.028], [7.662, 8.915, 18.06], [-0.46, 3.353, 17.315], [7.938, 4.999, 20.45], [4.415, 7.797, 22.738], [2.845, 1.418, 20.76], [0.57, 10.219, 20.474], [4.009, 3.197, 19.277], [4.416, 9.27, 24.127], [7.926, 5.269, 22.542], [2.665, 0.065, 24.498], [7.912, 7.795, 22.74], [2.889, 7.616, 19.24], [7.854, 6.513, 19.122], [9.886, 5.861, 17.612], [6.162, 8.123, 24.555], [4.415, 2.548, 22.735], [6.167, 5.313, 24.497], [4.416, 4.02, 24.126], [0.944, 5.395, 20.402], [4.892, 8.619, 19.559], [9.668, 5.314, 24.502], [2.666, 5.315, 24.5], [2.666, 8.125, 24.553], [7.926, 0.017, 22.542], [0.918, 5.267, 22.543], [9.668, 0.063, 24.5], [9.544, 7.558, 18.93], [9.98, 1.355, 20.806], [7.916, 2.546, 22.74], [2.818, 6.467, 20.961], [6.091, 3.88, 20.571], [3.564, 9.749, 15.796], [0.915, 7.795, 22.742], [5.263, 8.06, 16.76], [2.527, 4.004, 17.135], [2.664, 6.685, 23.027], [6.163, 6.684, 23.028], [0.916, 9.27, 24.128], [4.385, 6.234, 18.879], [7.921, 3.357, 19.141], [6.508, 0.091, 16.516], [4.42, 0.021, 22.542], [9.667, 2.873, 24.549], [7.916, 9.269, 24.127], [6.164, 2.874, 24.551], [0.918, 2.546, 22.738], [0.918, 4.019, 24.127], [4.719, 1.278, 16.258], [2.668, 2.873, 24.552], [5.948, 1.166, 20.827], [4.463, 5.065, 20.51], [6.165, 1.436, 23.026], [9.608, 6.386, 20.87], [0.948, 7.261, 19.454], [7.919, 4.019, 24.127], [4.428, 10.402, 20.246], [5.822, 3.006, 17.083], [6.153, 2.332, 19.213], [9.667, 1.432, 23.026], [4.417, 5.27, 22.541], [2.502, 3.867, 21.012], [1.059, 4.77, 16.057], [3.876, 8.207, 16.202], [-0.397, 4.74, 16.6], [5.196, 1.869, 14.527], [2.614, 1.774, 12.614], [2.086, 5.121, 18.733], [0.15, 0.457, 18.411], [9.622, 9.067, 20.223], [6.429, 4.653, 15.148], [8.994, 0.004, 16.582], [6.355, 5.429, 17.5], [0.933, 0.081, 16.095], [6.825, 5.886, 11.035], [-0.047, 8.661, 17.395], [1.563, 2.595, 18.978], [5.737, 4.493, 16.47], [7.637, 10.337, 17.454], [4.819, 0.809, 18.521], [-0.077, 10.129, 17.13], [2.479, 9.493, 20.017], [7.986, 4.161, 14.255], [4.214, 4.768, 16.378], [2.792, 7.914, 17.228], [4.133, 7.227, 10.314], [2.683, 2.749, 19.977], [3.054, 2.171, 16.672]]}, "run_times": ["melt and quench of 2 cells with the learned potential PET-MAD, 64 runs (170 atoms): 2,314 to 6,516 s each on 4 vCPUs (AMD EPYC, Intel Xeon).", "r²SCAN relaxation, 128 runs (170 atoms): 113 to 1,440 s each on 16 vCPUs (AMD EPYC, Intel Xeon).", "HSE06 single point, 3 runs (170 atoms): 576 to 967 s each on 16 vCPUs (AMD EPYC, Intel Xeon)."]}